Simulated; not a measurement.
{"formula": "C12H8O3S", "space_group": "P-1", "property": "refractive index and optical absorption", "method": {"name": "r²SCAN+rVV10 by independent particles, moved to HSE06's gap, without excitons, local fields, phonons or spin–orbit coupling", "program": "dft", "known_error": "In our tests on three crystals of molecules or rare-gas atoms the refractive index was 6 to 9% too high, partly because their relaxed cells are denser than the measured ones."}, "notes": ["Local fields, which are strong in a molecule or a molecular ion, would lower the index most along its bonds, and can halve the birefringence, though they hardly changed a carbonate's.", "The onsets rest on HSE06's gap, which is too narrow in such crystals, and leave out excitons, which lower a real edge and so take back much of that error, or reverse it. In our two tests, that gap lay 0.3 and 0.4 eV above the measured edge of absorption.", "Coordinates of k are in the reciprocal axes of the conventional cell.", "The remaining notes are on the crystal's structure and ground state.", "In a crystal of molecules, the gap in r²SCAN+rVV10 was typically 35 to 45% narrower than by G₀W₀ in our tests."], "structure": {"cell": {"a": 7.065, "b": 7.848, "c": 8.849, "alpha": 102.29, "beta": 97.36, "gamma": 94.03}, "sites": [["C", "2i", 0.1357, 0.3817, 0.2417], ["C", "2i", 0.1434, 0.2332, 0.305], ["C", "2i", 0.1758, 0.3731, 0.0917], ["C", "2i", 0.1912, 0.0779, 0.2187], ["C", "2i", 0.2241, 0.2164, 0.0034], ["C", "2i", 0.2331, 0.0692, 0.0677], ["C", "2i", 0.299, 0.9931, 0.7459], ["C", "2i", 0.3055, 0.8735, 0.8417], ["C", "2i", 0.3176, 0.9377, 0.5881], ["C", "2i", 0.3359, 0.7005, 0.7812], ["C", "2i", 0.3444, 0.7652, 0.5272], ["C", "2i", 0.3543, 0.647, 0.6252], ["H", "2i", 0.0938, 0.5021, 0.3077], ["H", "2i", 0.1083, 0.2389, 0.4218], ["H", "2i", 0.1714, 0.4878, 0.0418], ["H", "2i", 0.1936, 0.9592, 0.2627], ["H", "2i", 0.3124, 0.0327, 0.5155], ["H", "2i", 0.3448, 0.6104, 0.8584], ["H", "2i", 0.3604, 0.7234, 0.4049], ["H", "2i", 0.3755, 0.5112, 0.58], ["O", "2i", 0.1114, 0.2642, 0.7231], ["O", "2i", 0.2812, 0.9108, 0.9949], ["O", "2i", 0.4558, 0.3171, 0.8233], ["S", "2i", 0.2746, 0.2145, 0.815]], "relaxed_in": "r²SCAN+rVV10", "starting_structure": "a measured one from the Crystallography Open Database"}, "values": {"refractive_index_at_long_wavelengths": 1.85, "electronic_permittivity": 3.42, "refractive_index_at_589_nm": 1.91, "refractive_index_at_589_nm_by_polarisation": {"at 22° from a": 1.59, "at 26° from b": 2.01, "at 39° from c": 2.1}, "birefringence_at_long_wavelengths": 0.443, "birefringence_at_589_nm": 0.509, "abbe_number": 19, "onset_of_direct_absorption_at_1_per_μm_eV": 4.08, "onset_above_band_gap_eV": 0.01, "onset_of_direct_absorption_at_10_per_μm_eV": 4.16, "direct_absorption_at_589_nm_per_μm": 0, "efficiency_of_an_ideal_solar_cell_0.5_μm_thick_by_direct_absorption_percent": 0.0}, "ground_state": {"method": "r²SCAN+rVV10", "program": "dft", "energy_above_hull_meV_per_atom": 269, "magnetic_order": "none"}, "notes_on_the_results": {"notes": ["Every transition is moved up by 0.74 eV, which makes the least direct gap 4.08 eV, as in HSE06. That is also its band gap, to within 0.02 eV.", "The transition across r²SCAN+rVV10's least direct gap, at the zone-boundary point k = (0.5, −0.5, 0), is weak: its Kane energy 2|p|²/m is 0.95 eV, as a mean over polarisations. The first transition at that point whose mean Kane energy is 1 eV or more lies 0.85 eV higher. But absorption is strong just above that gap, so the transition across the least direct gap doesn't describe the edge.", "Some polarisation reaches 1 per μm at 4.08 eV, and at 4.32 eV all of them do, a spread of 0.24 eV. The first polarisation lies at 28° from c and the last at 46° from a, 88° apart.", "Up to 11 eV, the mean ε₂, smoothed by 0.1 eV, has 6 peaks, of which the lowest in energy and the most prominent are 4.7 at 5.3 eV, 5.1 at 5.8 eV, 3.3 at 6.3 eV and 2.1 at 10.6 eV."]}, "run_times": {"this_property": ["HSE06 single point with band energies (48 atoms, 12 k-points, bands at 7 k-points): 25 s on 16 vCPUs (AMD EPYC).", "r²SCAN+rVV10 single point with independent-particle optics (48 atoms, 40 k-points, 196 bands, k·p interpolation between the k-points): 42 s on 16 vCPUs (AMD EPYC).", "r²SCAN+rVV10 single point with independent-particle optics (48 atoms, 40 k-points, 1 k-point for the optics, 67 empty bands): 23 s on 16 vCPUs (AMD EPYC).", "Together these used 24 vCPU-minutes."]}}